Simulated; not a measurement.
{"material": "amorphous SiO₂/largely crystalline HfO₂ with an oxide layer of 50% Ge and 50% Ti", "family": "dipole layers between amorphous silica and largely crystalline hafnia", "design": {"dopant": "Ge", "codopant": "Ti", "share": 50}, "added_cations_1e14_per_cm2": {"Ge": 3.63, "Ti": 3.63}, "method": "Learned potentials made this structure. NEP89 quenched the two films, and PET-MAD relaxed them, and then, with every mass set to 25 u, melted the middle of the stack at 5000 K, held it at 3200 K for 4.5 ps, cooled it to 1400 K in 9 ps and then to 100 K, and relaxed it. r²SCAN at 500 eV (PAW, Γ point, dipole correction) then relaxed it for up to 12 steps, towards 0.12 eV/Å. Atoms tagged 0 stayed where the potentials put them, and those tagged 2 moved as one body. The undoped stacks' and crystalline oxides' values were calculated beforehand in the DFT code, with the same PAW files. A threshold shift is the vacuum step of a blank, which is the same stack with a layer of HfO₂, less this stack's.", "check_against_measurements": "This method missed its check: for six elements, differences between mean shifts were 0.32 V off, where 0.25 was allowed and predicting no change gives 0.44. That supports a large change's direction, and not its size. The other quantities are unchecked. No measured shift was compared for Ge. Measured with Ti alone, in other stacks: about +0.25 V for 1 nm of its oxide (Maeng et al., Applied Physics Letters 96, 082905, 2010).", "limits": "There is no silicon channel, gate metal or fixed charge, and the layer was put at the interface by hand. The potentials have no explicit long-range electrostatics. PET-MAD's energies favour large dipoles more than r²SCAN's do, so it probably exaggerates differences between layers. The slab's free faces can set its gap. The melt's height is fixed by an assumed volume for each oxide, which the added thickness mostly repeats.", "note": "This is one small glass. Its step scatters from glass to glass by 0.6 to 1.2 V, depending on the layer, so only the mean of many is a prediction. A state's shares are as the DFT code divides it among the atoms, and another division would give other shares.", "zero_of_the_shifts": "The blank only adds HfO₂ to HfO₂, which should shift nothing, yet its vacuum step lies 0.26 ± 0.05 V from that of the stack with no layer, for an unknown cause. So the zero of these shifts is unsure by about that much, and those from the blank were mostly more negative than the measured ones. This layer's mean shift is negative from the blank and positive from the stack with no layer, so the calculation doesn't show which way it moves a threshold.", "threshold_shift_of_all_cells_V": {"mean": -0.12, "standard_error": 0.07, "cells": 124, "mean_from_the_stack_with_no_layer": 0.134}, "r2SCAN": {"vacuum_step_hafnia_less_silica_eV": -2.075, "slab_gap_eV": 3.753, "highest_filled_state_shares": {"Si": 0.01, "O": 0.96, "Hf": 0.02, "Ti": 0.01, "Ge": 0.01}, "lowest_empty_state_shares": {"Si": 0.0, "O": 0.21, "Hf": 0.05, "Ti": 0.73, "Ge": 0.0}, "threshold_shift_V": 1.223, "largest_force_left_eV_per_angstrom": 0.104, "dopants": {"Ge": {"effective_coordination_number": 4.26, "oxygen_bond_angstrom": 1.79, "share_of_its_oxygens_on_Si": 0.17, "share_of_its_oxygens_on_Hf": 0.61}, "Ti": {"effective_coordination_number": 3.81, "oxygen_bond_angstrom": 1.831, "share_of_its_oxygens_on_Si": 0.27, "share_of_its_oxygens_on_Hf": 0.4}}, "Si_O_Si_bridges": 44, "oxygens_on_one_Si": 8, "O_O_bonds": 0}, "structure_from_the_learned_potentials": {"cell_angstrom": [10.5, 10.5, 29.0], "elements": "Si O Si O O O O O O Si O O O O Si Si O Si O Si O O O O Si O Si Si O O Si O O Si Si Si O O O Si O Si O O O Si Si Si Si O O O O O O O O O O O Si Si O O Si O O Si O O O O O O O Hf Hf O O Hf O O O Hf O O Hf O Hf O O Hf O Hf O O Hf Hf O O Hf O O Hf O O O O Hf Hf Hf O O O O O Hf O Hf O O O O O O O O Hf Hf O O O Hf Hf Hf O O O O O O Hf Hf O O O Ti O Ti Ge O Ge O O O Ge O Ti O Ti O O O O O O Ge O", "tags": "000101000011010100011110011110011111011001010010000110010001110111100011112121111121212121212111112212112121222211122122222112111221221212221222111111111111111111111111", "positions_angstrom": [[9.522, 5.212, 6.442], [1.116, 10.161, 7.653], [8.882, 2.516, 6.435], [2.068, 9.479, 11.6], [2.77, 6.05, 5.61], [8.288, 3.125, 12.375], [8.828, 3.955, 5.658], [6.67, 3.954, 9.008], [2.35, 8.626, 5.728], [1.227, 9.735, 6.063], [0.854, 7.554, 12.958], [5.357, 8.242, 12.464], [7.623, 1.512, 6.168], [4.608, 8.326, 10.048], [9.323, 7.994, 6.382], [3.414, 4.371, 9.182], [2.025, 3.406, 5.347], [4.542, 7.228, 8.893], [2.175, 1.933, 7.398], [2.945, 0.234, 11.06], [8.554, 1.107, 10.627], [0.773, 1.8, 9.588], [2.397, 1.685, 11.59], [5.944, 7.46, 8.074], [6.15, 8.318, 6.694], [4.505, 0.018, 11.459], [8.02, 6.569, 11.526], [9.894, 7.859, 9.52], [2.867, 0.286, 9.436], [8.635, 5.38, 7.81], [1.447, 2.0, 5.941], [6.863, 9.62, 10.508], [6.3, 2.12, 11.022], [7.882, 7.345, 14.137], [9.389, 4.054, 11.676], [1.418, 2.734, 10.788], [1.71, 0.561, 5.22], [4.34, 3.1, 9.537], [7.101, 8.456, 14.992], [3.375, 7.465, 6.178], [9.518, 6.581, 5.6], [7.681, 1.718, 11.868], [7.717, 8.217, 6.274], [4.244, 5.754, 9.567], [3.365, 7.484, 7.803], [2.111, 4.739, 6.323], [1.687, 7.883, 11.615], [8.258, 4.146, 8.785], [6.875, 0.624, 7.334], [3.033, 4.495, 7.619], [9.944, 7.774, 7.888], [7.84, 0.77, 13.182], [0.348, 3.363, 11.827], [5.924, 9.937, 6.786], [8.842, 2.826, 8.033], [9.545, 9.369, 9.977], [4.935, 7.755, 5.723], [0.576, 4.932, 6.822], [10.242, 9.147, 5.693], [0.795, 7.512, 10.276], [8.223, 10.256, 9.813], [5.87, 2.626, 9.526], [5.98, 1.523, 8.327], [8.641, 6.987, 10.084], [5.422, 9.218, 11.148], [9.124, 4.193, 10.102], [4.704, 0.058, 16.526], [1.67, 0.915, 8.55], [10.326, 1.927, 6.063], [8.086, 10.448, 8.18], [2.131, 4.052, 10.122], [3.012, 6.956, 11.645], [8.427, 1.468, 20.125], [2.619, 9.244, 17.742], [1.346, 4.914, 23.776], [1.179, 0.134, 18.417], [8.351, 6.359, 22.246], [9.286, 6.995, 14.86], [8.41, 0.453, 16.203], [1.354, 5.744, 17.153], [9.118, 5.541, 12.207], [1.297, 8.849, 19.832], [6.594, 2.523, 21.77], [9.875, 8.088, 19.571], [1.34, 2.47, 23.713], [10.093, 1.582, 18.255], [3.095, 3.766, 23.352], [8.736, 3.83, 19.497], [6.596, 3.773, 23.356], [10.328, 9.589, 14.554], [4.849, 10.164, 23.772], [2.808, 2.721, 19.729], [10.093, 7.766, 21.755], [5.013, 0.478, 18.543], [1.024, 3.679, 19.607], [10.025, 9.476, 18.043], [8.365, 0.264, 18.225], [4.623, 5.672, 18.145], [6.599, 10.493, 21.959], [8.352, 10.171, 23.77], [6.793, 2.927, 19.709], [3.099, 5.237, 21.96], [5.604, 6.215, 16.318], [6.525, 8.097, 19.56], [10.096, 10.492, 21.949], [4.96, 1.782, 20.146], [3.094, 2.516, 21.764], [7.302, 7.213, 17.916], [4.849, 1.107, 22.25], [10.099, 9.02, 23.338], [1.347, 1.104, 22.237], [10.088, 2.52, 21.758], [0.817, 3.883, 16.596], [4.885, 6.648, 20.135], [10.22, 6.437, 18.309], [8.347, 2.478, 23.722], [4.849, 6.355, 22.249], [10.29, 1.958, 14.672], [3.101, 9.018, 23.342], [6.609, 7.771, 21.764], [3.103, 7.764, 21.76], [3.101, 10.489, 21.952], [4.843, 4.916, 23.78], [1.169, 1.208, 20.18], [4.804, 9.478, 19.91], [1.349, 7.723, 23.708], [2.623, 2.996, 14.74], [5.712, 8.394, 16.372], [8.32, 5.519, 18.307], [8.359, 7.727, 23.721], [6.598, 5.244, 21.967], [4.719, 7.778, 18.063], [8.347, 1.111, 22.244], [1.348, 6.35, 22.242], [3.238, 8.124, 19.538], [4.842, 2.473, 23.726], [8.309, 6.667, 20.152], [4.854, 7.724, 23.719], [8.348, 4.921, 23.777], [10.098, 5.238, 21.956], [1.248, 7.194, 15.81], [6.604, 9.021, 23.348], [10.095, 3.767, 23.348], [1.35, 10.164, 23.763], [3.265, 5.176, 16.453], [5.545, 3.725, 15.285], [3.856, 4.342, 14.923], [8.09, 7.807, 12.595], [4.749, 6.544, 12.123], [1.17, 2.45, 15.625], [3.917, 8.526, 15.342], [6.69, 5.041, 15.53], [8.078, 4.714, 16.497], [6.409, 4.684, 18.779], [4.246, 5.451, 13.503], [0.245, 7.886, 14.551], [6.557, 9.611, 17.96], [3.104, 9.89, 16.107], [6.683, 1.655, 18.208], [9.139, 0.525, 14.606], [3.902, 3.999, 18.871], [3.067, 1.192, 18.478], [8.239, 9.27, 19.807], [1.644, 0.827, 16.332], [7.063, 5.927, 14.08], [2.568, 6.4, 18.679], [10.08, 2.616, 19.771], [6.469, 6.078, 11.361]]}, "structure_after_r2SCAN": {"cell_angstrom": [10.5, 10.5, 29.0], "elements": "Si O Si O O O O O O Si O O O O Si Si O Si O Si O O O O Si O Si Si O O Si O O Si Si Si O O O Si O Si O O O Si Si Si Si O O O O O O O O O O O Si Si O O Si O O Si O O O O O O O Hf Hf O O Hf O O O Hf O O Hf O Hf O O Hf O Hf O O Hf Hf O O Hf O O Hf O O O O Hf Hf Hf O O O O O Hf O Hf O O O O O O O O Hf Hf O O O Hf Hf Hf O O O O O O Hf Hf O O O Ti O Ti Ge O Ge O O O Ge O Ti O Ti O O O O O O Ge O", "tags": "000101000011010100011110011110011111011001010010000110010001110111100011112121111121212121212111112212112121222211122122222112111221221212221222111111111111111111111111", "positions_angstrom": [[9.522, 5.212, 6.442], [1.116, 10.161, 7.653], [8.882, 2.516, 6.435], [2.006, 9.594, 11.615], [2.77, 6.05, 5.61], [8.214, 3.217, 12.303], [8.828, 3.955, 5.658], [6.67, 3.954, 9.008], [2.35, 8.626, 5.728], [1.227, 9.735, 6.063], [0.736, 7.742, 12.951], [5.34, 8.35, 12.455], [7.623, 1.512, 6.168], [4.609, 8.323, 10.061], [9.323, 7.994, 6.382], [3.387, 4.391, 9.182], [2.025, 3.406, 5.347], [4.542, 7.228, 8.893], [2.175, 1.933, 7.398], [2.916, 0.309, 11.06], [8.513, 1.179, 10.59], [0.767, 1.812, 9.584], [2.376, 1.761, 11.59], [5.944, 7.46, 8.074], [6.15, 8.318, 6.694], [4.473, 0.077, 11.44], [7.979, 6.658, 11.493], [9.875, 7.904, 9.513], [2.873, 0.316, 9.438], [8.635, 5.38, 7.81], [1.447, 2.0, 5.941], [6.824, 9.696, 10.469], [6.228, 2.156, 10.995], [7.705, 7.726, 14.016], [9.354, 4.141, 11.666], [1.376, 2.781, 10.775], [1.71, 0.561, 5.22], [4.308, 3.115, 9.5], [6.908, 8.892, 14.781], [3.375, 7.465, 6.178], [9.518, 6.581, 5.6], [7.619, 1.809, 11.801], [7.717, 8.217, 6.274], [4.213, 5.773, 9.586], [3.365, 7.484, 7.803], [2.111, 4.739, 6.323], [1.62, 8.001, 11.618], [8.258, 4.146, 8.785], [6.875, 0.624, 7.334], [3.033, 4.495, 7.619], [9.944, 7.774, 7.888], [7.749, 0.884, 13.124], [0.305, 3.423, 11.811], [5.924, 9.937, 6.786], [8.842, 2.826, 8.033], [9.524, 9.411, 9.993], [4.935, 7.755, 5.723], [0.576, 4.932, 6.822], [10.242, 9.147, 5.693], [0.776, 7.584, 10.271], [8.21, 10.3, 9.809], [5.834, 2.646, 9.491], [5.98, 1.523, 8.327], [8.627, 7.022, 10.052], [5.4, 9.291, 11.121], [9.136, 4.257, 10.088], [4.476, 0.715, 16.32], [1.67, 0.915, 8.55], [10.326, 1.927, 6.063], [8.086, 10.448, 8.18], [2.099, 4.093, 10.114], [2.946, 7.088, 11.66], [8.174, 2.204, 19.968], [2.442, 9.934, 17.615], [1.112, 5.698, 23.614], [0.97, 0.814, 18.265], [8.117, 7.143, 22.084], [9.083, 7.45, 14.82], [8.238, 0.944, 16.057], [1.135, 6.215, 17.157], [9.052, 5.624, 12.213], [1.079, 9.563, 19.678], [6.36, 3.307, 21.608], [9.662, 8.8, 19.403], [1.105, 3.255, 23.551], [9.859, 2.265, 18.096], [2.861, 4.55, 23.19], [8.515, 4.547, 19.351], [6.362, 4.557, 23.195], [10.27, 9.976, 14.465], [4.615, 10.949, 23.611], [2.602, 3.424, 19.564], [9.859, 8.55, 21.593], [4.783, 1.168, 18.33], [0.818, 4.422, 19.311], [9.815, 10.167, 17.903], [8.138, 0.949, 18.07], [4.418, 6.359, 18.008], [6.365, 11.277, 21.797], [8.118, 10.955, 23.608], [6.552, 3.62, 19.538], [2.865, 6.021, 21.799], [5.395, 6.806, 16.172], [6.3, 8.822, 19.397], [9.862, 11.276, 21.787], [4.738, 2.451, 19.978], [2.86, 3.3, 21.603], [7.074, 7.923, 17.732], [4.615, 1.892, 22.088], [9.865, 9.804, 23.177], [1.113, 1.889, 22.076], [9.854, 3.304, 21.597], [0.57, 4.419, 16.416], [4.676, 7.403, 19.989], [10.011, 7.093, 18.233], [8.113, 3.262, 23.56], [4.615, 7.14, 22.087], [10.095, 2.416, 14.492], [2.866, 9.802, 23.181], [6.375, 8.555, 21.602], [2.868, 8.549, 21.598], [2.867, 11.273, 21.79], [4.609, 5.701, 23.619], [0.938, 1.972, 20.014], [4.585, 10.187, 19.714], [1.114, 8.507, 23.546], [2.444, 3.423, 14.683], [5.562, 8.997, 16.208], [8.099, 6.237, 18.18], [8.125, 8.511, 23.559], [6.364, 6.028, 21.805], [4.511, 8.444, 17.881], [8.113, 1.896, 22.082], [1.114, 7.135, 22.08], [3.025, 8.818, 19.367], [4.608, 3.258, 23.564], [8.053, 7.426, 19.995], [4.62, 8.508, 23.557], [8.114, 5.706, 23.615], [9.864, 6.022, 21.794], [1.049, 7.616, 15.794], [6.37, 9.805, 23.187], [9.86, 4.551, 23.186], [1.116, 10.949, 23.601], [3.052, 5.666, 16.44], [5.342, 4.181, 15.482], [3.67, 4.748, 14.958], [8.05, 7.984, 12.454], [4.71, 6.68, 12.062], [0.921, 2.971, 15.488], [3.711, 9.093, 15.225], [6.465, 5.539, 15.499], [7.884, 5.304, 16.445], [6.204, 5.409, 18.666], [4.181, 5.675, 13.486], [0.085, 8.248, 14.481], [6.329, 10.298, 17.777], [2.905, 10.487, 15.929], [6.453, 2.347, 18.03], [9.051, 0.896, 14.504], [3.748, 4.74, 18.898], [2.847, 1.932, 18.28], [8.017, 10.001, 19.642], [1.366, 1.367, 16.214], [6.885, 6.303, 13.999], [2.37, 7.074, 18.575], [9.871, 3.35, 19.575], [6.43, 6.178, 11.312]]}, "run_times": ["melt and quench of 2 cells with the learned potential PET-MAD, 64 runs (168 atoms): 2,103 to 5,665 s each on 4 vCPUs (AMD EPYC, Intel Xeon).", "r²SCAN relaxation, 126 runs (168 atoms): 106 to 608 s each on 16 vCPUs (AMD EPYC, Intel Xeon).", "HSE06 single point, 4 runs (168 atoms): 455 to 755 s each on 16 vCPUs (AMD EPYC)."]}